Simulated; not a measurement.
{"formula": "MgVNi14", "space_group": "P4/mmm", "property": "orbital make-up of the electronic states", "method": {"name": "r²SCAN, with Löwdin's projections of the states", "program": "our DFT code", "known_error": "In our tests on 61 crystals, our DFT code and VASP agreed within 0.05 eV on a centre and 1 point on a share nine times in ten, but another choice of orbitals often changes a share by 10 to 60% of itself, and typically moves a centre by 0.1 eV, or by 0.3 for an early metal's d and 0.7 for a metal's p."}, "notes": ["Our DFT code projects the states on free atoms' orbitals, made orthogonal by Löwdin's method, and our own script averages over energy, so counts and shares are approximate.", "A shell's centre is the mean energy of the middle 80% of its filled states, over all its element's atoms, and its marks are the means around their 10% and 90% points. Its count includes its share of the bonds, so a formally empty shell has one too.", "Energies are from the Fermi level, and states are counted down to −12 eV, or −17 for V 3d. A shell may have gaps between its marks, so its centre is a mean and needn't be a level. Weight in a distant band can pull a mark far out, and the centre too.", "Densities of states are of both spins, and are converged to about 5%, except beside narrow peaks and in dips. Those at the Fermi level are averaged over about 0.1 eV, so beside a steep edge they take in its tail.", "The rest of the states lies in shells that aren't named, such as most elements' outer s, or in no orbital, as between the atoms. Most metals' empty p shells aren't projected on, so their neighbours' counts and shares take in part of that weight.", "The remaining notes are on the crystal's structure and ground state.", "r²SCAN can give a metal moments that are too large, or that the real one lacks, and can choose the wrong order."], "values": {"filled_shells": {"V 3d": {"electrons_per_atom": 3.9, "centre_eV": -2.63, "lower_mark_eV": -4.6, "upper_mark_eV": -0.5}, "Ni 3d": {"electrons_per_atom": 8.8, "centre_eV": -2.25, "lower_mark_eV": -4.1, "upper_mark_eV": -0.8}}, "states_at_the_fermi_level_per_eV_per_atom": 0.96, "mean_states_per_eV_per_atom_in_ranges_from_the_fermi_level": {"−1.5 to 0 eV": 1.71, "−0.3 to 0 eV": 0.99, "0 to 0.3 eV": 1.03, "0 to 1.5 eV": 0.75}, "shares_at_the_fermi_level_percent": {"Ni 3d": 87, "V 3d": 6, "the rest": 7}, "states_at_the_fermi_level_per_eV_per_atom_of_its_element": {"V 3d": 0.89, "Ni 3d": 0.96}}, "structure": {"cell": {"a": 4.98, "c": 7.026}, "sites": [["Mg", "1a", 0, 0, 0], ["V", "1c", 0.5, 0.5, 0], ["Ni", "1b", 0, 0, 0.5], ["Ni", "1d", 0.5, 0.5, 0.5], ["Ni", "2e", 0, 0.5, 0.5], ["Ni", "2f", 0, 0.5, 0], ["Ni", "8r", 0.2539, 0.2539, 0.2559]], "relaxed_in": "r²SCAN", "starting_structure": "a calculated one from the Alexandria database"}, "ground_state": {"method": "r²SCAN", "program": "our DFT code", "energy_above_hull_meV_per_atom": 39, "magnetic_order": "ferrimagnetic"}, "notes_on_the_results": {"notes": ["Within 1.5 eV of the Fermi level the density of states, per eV and atom and averaged over about 0.1 eV, is highest (2.83) at the lower end of that range. Within 1.5 eV of the Fermi level it is lowest (0.37) at the upper end of that range."]}, "run_times": {"this_property": ["Our DFT code, r²SCAN single point with density of states (16 atoms, 245 k-points, 1,690-point k-mesh for the density of states, spin-polarised): 80 s on 16 vCPUs (Intel Xeon)."]}}